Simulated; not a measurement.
{"formula": "As2O5", "space_group": "P4_12_12", "property": "point defect", "of": {"defect": "W on As's site", "site": ["As", "4a", 0.0978, 0.0978, 0]}, "method": {"name": "HSE06 supercell at one k-point, with the atoms held where r²SCAN left them after a search in PBEsol, and corrected for its size", "program": "VASP 6.6.1, with our DFT code for the band gap and the permittivities, and pydefect 0.10.1 for the correction"}, "notes": ["Charges from +1 to −1 were calculated, in a supercell of 84 atoms whose images lie 9.8 Å apart. There, at one mean-value k-point, away from Γ, VASP relaxed twelve defect structures with PBEsol, and then, with r²SCAN, the best at each charge that the defect held. A relaxation stops, often at its first step in the second functional, once it is predicted to gain under 4 meV more in the first or 8 meV in the second, and that gain is counted. One that runs out of steps may have up to 50 meV left. The size correction (after Kumagai and Oba) uses a static permittivity of 8.1 to 10.7 by axis. Of two sites it is on the one that is lowest at a charge of +1, by 0.63 eV in PBEsol. Its other charges were started only there, and on another site its levels may differ.", "Only the nearest neighbours are listed, so longer bonds may be left out.", "The remaining notes are on the crystal's structure and ground state.", "A measured crystal that otherwise matches it is reported with a distortion to a lower symmetry, which the calculated one lacks.", "The gap in r²SCAN is typically 20 to 30% too narrow, by our tests."], "caution": "Some of these results are doubtful; see the notes after them.", "structure": {"cell": {"a": 8.609, "c": 4.634}, "sites": [["As", "4a", 0.0978, 0.0978, 0], ["As", "4a", 0.7159, 0.7159, 0], ["O", "4a", 0.4444, 0.4444, 0], ["O", "8b", 0.0244, 0.7552, 0.6742], ["O", "8b", 0.1554, 0.264, 0.7692]], "relaxed_in": "r²SCAN", "starting_structure": "a measured one from the Crystallography Open Database"}, "values": {"host_band_gap_eV": 3.69, "stable_charges": [1, 0], "further_charges_may_be_stable": true, "transition_levels": [{"charges": "+1/0", "above_valence_band_eV": 3.06, "below_conduction_band_eV": 0.63}]}, "ground_state": {"method": "r²SCAN", "program": "our DFT code", "energy_above_hull_meV_per_atom": 0, "magnetic_order": "none"}, "notes_on_the_results": {"notes": ["VASP then ran HSE06 on two of the defect's structures and on the perfect cell, with the atoms held. Those are the states that were stable in r²SCAN or might become so, with any other spin that lay lowest in PBEsol but that neither of the two could hold, and the hybrid hasn't tested any other charge. The valence-band top is the perfect cell's highest level, moved by r²SCAN's step from its k-point to the true top, and the gap of 3.7 eV is HSE06's by our DFT code.", "As the Fermi level rises through the gap, the defect's charge goes from +1 to 0. (+1/0) lies 3.06 eV above the valence-band top and 0.63 eV below the conduction-band bottom. No negative state was found to be stable in the gap (but no starting structure put a second electron into the first one's distortion).", "Counting from the valence-band top, the study from r²SCAN's energies, in the same gap, has (+1/0) at 2.79 eV. That study's energy at a charge of 0 isn't plain r²SCAN's, whose self-interaction tends to spread a carrier. The trapped electron's energy is taken from its orbital, as calculated in the same structure without that carrier.", "At a charge of +1, it has 6 O at 1.85 to 1.92 Å, where As had 6 O at 1.79 to 1.85 Å. At a charge of 0, with one unpaired electron and 85% of the atoms' spin on one W, it has 6 O at 1.86 to 1.97 Å, where As had 6 O at 1.79 to 1.85 Å.", "With self-interaction taken out, the study in r²SCAN traps an electron 0.89 eV from the conduction-band bottom, at a charge of 0. Methods can differ by half an eV or more on such a carrier, even on one structure.", "Where W has a partly filled d or f shell, its levels are less sure, since its structures and spins come from semilocal functionals, and a hybrid too can misplace such a shell. At a charge of −1 the extra electrons spread widely from each of the search's usual starting structures that settled in PBEsol, whose conduction band lies too low. So four distorted starting structures were relaxed again at a k-point where that band lies 0.88 eV higher. The lowest structure that kept those electrons localised was relaxed in r²SCAN at the usual k-point, and kept them there too.", "HSE06 often makes so wide a gap too narrow, by a few tenths of an eV or, in the widest, by over 2 eV, so levels may lie further from one edge or both than is given, and one just inside the true gap may be missed."], "on_the_method": {"known_error": "Twenty donors' levels were 0.13 eV from measured ones on average, but the eight deeper than 0.1 eV were 0.3 off and the worst 1.2."}}, "run_times": {"this_property": ["Our DFT code, r²SCAN single point (28 atoms, 24 k-points): 13 s on 4 vCPUs (AMD EPYC).", "Our DFT code, HSE06 single point (28 atoms, 45 k-points): 75 s on 16 vCPUs (AMD EPYC).", "Our DFT code, r²SCAN single point with band energies (28 atoms, 64 k-points, bands at 4 k-points): 26 s on 4 vCPUs (AMD EPYC).", "Our DFT code, r²SCAN DFPT Γ-point phonons, permittivity and Born charges with their ground state (28 atoms, 54 k-points, further k-points of its own for the field's response): 1.9 min on 16 vCPUs (AMD EPYC).", "pydefect, finite-size charge corrections, 19 runs: 2 to 5 s each on 4 vCPUs, summing to 53 s.", "Its runs, timed or not, include those on the perfect crystal, and the semilocal search for the defect's structures."]}}